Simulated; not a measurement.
{"material": "amorphous Si₀.₉Hf₀.₁O₁.₄₅N₀.₃₆ on 4H-SiC", "family": "amorphous insulators on GaN and silicon carbide", "design": {"channel": "4H-SiC", "host": "Si", "guest": "Hf", "share": 0.1, "nitrogen": 0.2}, "what": "one periodic stack of amorphous Si₀.₉Hf₀.₁O₁.₄₅N₀.₃₆ and 4H-SiC(0001), with two interfaces", "formula": "Hf4C120H24N16O66Si155", "method": "Quenched from the melt with the learned potential PET-MAD, and partly relaxed in r²SCAN with the channel's inner planes held. The barriers use this stack's line-up, HSE06 edges for the channel, and dielectric-dependent PBE0 edges for the vibrating glass. The channel is two mirrored halves, whose backs are capped with hydrogen and face each other across a gap.", "check_against_measurements": {"summary": "Barriers for holes were compared with 18 photoemission values from three groups, mostly of simple oxides on GaN. A change of insulator within one group's values was 0.63 eV off, against 1.03 eV for predicting no change, but among the metal oxides alone it was hardly better than predicting no change. Barriers for electrons failed the same check (1.6 eV off, no better than no change), and oxynitrides, the interface's own dipole and the other properties are unchecked.", "properties": {"barrier for holes": {"bar": "missed, with an error in a change of 0.63 eV, where 0.5 was allowed and predicting no change gives 1.03", "least_change_taken_as_resolved": "0.65 eV"}}, "failed": {"barrier for electrons": "an error in a change of 1.63 eV, against a bar of 0.50 and 1.60 for predicting no change"}}, "known_limit": "Against 12 measured cases on GaN and SiC, ten of this method's conduction edges were within about 0.8 eV, as often high as low. MgO's was about 3 eV too low, and that of an oxide of Al and Ti 1.5 eV too high. So a change in the barrier for electrons between insulators was no better than predicting none.", "caveats": ["By our own rule, a cell is partly crystallised if its cations' strongest Bragg peak is over half a perfect crystal's. Glassy ones have 0.15 to 0.4 of it, and some lie between.", "The hybrid's gaps of these glasses can miss those of real films by about 2 eV either way. Silica's is 9.9 eV against a measured 8.9 (Afanas'ev and Stesmans, 2000), and MgO's barriers on GaN are 2.3 eV for holes and 0.1 for electrons, against a measured 1.2 and 2.8 (Supardan and colleagues, 2019)."], "against_photoemission": "This very pair wasn't compared. In the check's SiO₂ on 4H-SiC, the insulator's conduction edge over the channel's valence edge is 0.13 eV above one group's measured value, and the barrier for holes is 0.88 eV above one group's measured value. Nitrogen moves the valence edge, and this design may miss by another amount.", "quench_ps": 13.8, "partly_crystallised": false, "strongest_bragg_peak_of_the_cations": 0.279, "barriers_ev": {"electrons": 2.974, "holes": 1.473}, "r2scan_gap_at_one_k_point_ev": 1.774, "largest_force_left_ev_angstrom": 1.671, "structure_from_learned_potential": {"lattice_angstrom": [[9.228, 5.328, 0.0], [-9.228, 5.328, 0.0], [0.0, 0.0, 45.165]], "sites_fractional": [["Si", 0.0074, 0.5032, 0.6071], ["Si", 0.1667, 0.8352, 0.6063], ["Si", 0.9986, 0.9998, 0.6056], ["Si", 0.1755, 0.3426, 0.6085], ["Si", 0.3444, 0.6773, 0.606], ["Si", 0.3333, 0.1664, 0.6096], ["Si", 0.4988, 0.5043, 0.6074], ["Si", 0.6741, 0.8376, 0.6064], ["Si", 0.501, 0.9984, 0.6064], ["Si", 0.664, 0.3367, 0.6069], ["Si", 0.8354, 0.6631, 0.6071], ["Si", 0.8365, 0.1632, 0.6108], ["C", 0.1721, 0.6713, 0.5926], ["C", 0.3344, 0.0027, 0.5931], ["C", 0.1696, 0.1701, 0.5944], ["C", 0.3344, 0.5059, 0.5914], ["C", 0.5081, 0.8387, 0.5912], ["C", 0.496, 0.3335, 0.5932], ["C", 0.6696, 0.667, 0.5932], ["C", 0.8354, 0.0018, 0.5911], ["C", 0.6687, 0.1697, 0.5948], ["C", 0.8364, 0.4985, 0.5926], ["C", 0.9993, 0.8318, 0.5923], ["C", 0.0034, 0.3338, 0.5946], ["Si", 0.1677, 0.6672, 0.5512], ["Si", 0.3335, 0.001, 0.5514], ["Si", 0.1676, 0.168, 0.552], ["Si", 0.3336, 0.5008, 0.5508], ["Si", 0.5016, 0.8342, 0.5505], ["Si", 0.4984, 0.3331, 0.5515], ["Si", 0.6668, 0.6664, 0.5514], ["Si", 0.8333, 0.0006, 0.5508], ["Si", 0.6676, 0.1672, 0.5522], ["Si", 0.8339, 0.4994, 0.5512], ["Si", 0.9992, 0.8326, 0.551], ["Si", 0.0005, 0.3328, 0.5523], ["C", 0.1667, 0.5, 0.5372], ["C", 0.3333, 0.8333, 0.5372], ["C", 0.1667, 1.0, 0.5372], ["C", 0.3333, 0.3333, 0.5372], ["C", 0.5, 0.6667, 0.5372], ["C", 0.5, 0.1667, 0.5372], ["C", 0.6667, 0.5, 0.5372], ["C", 0.8333, 0.8333, 0.5372], ["C", 0.6667, 1.0, 0.5372], ["C", 0.8333, 0.3333, 0.5372], ["C", 0.0, 0.6667, 0.5372], ["C", 0.0, 0.1667, 0.5372], ["Si", 0.1667, 0.5, 0.4953], ["Si", 0.3333, 0.8333, 0.4953], ["Si", 0.1667, 1.0, 0.4953], ["Si", 0.3333, 0.3333, 0.4953], ["Si", 0.5, 0.6667, 0.4953], ["Si", 0.5, 0.1667, 0.4953], ["Si", 0.6667, 0.5, 0.4953], ["Si", 0.8333, 0.8333, 0.4953], ["Si", 0.6667, 1.0, 0.4953], ["Si", 0.8333, 0.3333, 0.4953], ["Si", 0.0, 0.6667, 0.4953], ["Si", 0.0, 0.1667, 0.4953], ["C", 0.1667, 0.6667, 0.4813], ["C", 0.3333, 0.0, 0.4813], ["C", 0.1667, 0.1667, 0.4813], ["C", 0.3333, 0.5, 0.4813], ["C", 0.5, 0.8333, 0.4813], ["C", 0.5, 0.3333, 0.4813], ["C", 0.6667, 0.6667, 0.4813], ["C", 0.8333, 0.0, 0.4813], ["C", 0.6667, 0.1667, 0.4813], ["C", 0.8333, 0.5, 0.4813], ["C", 0.0, 0.8333, 0.4813], ["C", 0.0, 0.3333, 0.4813], ["Si", 0.1667, 0.6667, 0.4395], ["Si", 0.3333, 0.0, 0.4395], ["Si", 0.1667, 0.1667, 0.4395], ["Si", 0.3333, 0.5, 0.4395], ["Si", 0.5, 0.8333, 0.4395], ["Si", 0.5, 0.3333, 0.4395], ["Si", 0.6667, 0.6667, 0.4395], ["Si", 0.8333, 0.0, 0.4395], ["Si", 0.6667, 0.1667, 0.4395], ["Si", 0.8333, 0.5, 0.4395], ["Si", 0.0, 0.8333, 0.4395], ["Si", 0.0, 0.3333, 0.4395], ["C", 1.0, 0.5, 0.4257], ["C", 0.1667, 0.8333, 0.4257], ["C", 0.0, 0.0, 0.4257], ["C", 0.1667, 0.3333, 0.4257], ["C", 0.3333, 0.6667, 0.4257], ["C", 0.3333, 0.1667, 0.4257], ["C", 0.5, 0.5, 0.4257], ["C", 0.6667, 0.8333, 0.4257], ["C", 0.5, 1.0, 0.4257], ["C", 0.6667, 0.3333, 0.4257], ["C", 0.8333, 0.6667, 0.4257], ["C", 0.8333, 0.1667, 0.4257], ["Si", 1.0, 0.5, 0.3838], ["Si", 0.1667, 0.8333, 0.3838], ["Si", 0.0, 0.0, 0.3838], ["Si", 0.1667, 0.3333, 0.3838], ["Si", 0.3333, 0.6667, 0.3838], ["Si", 0.3333, 0.1667, 0.3838], ["Si", 0.5, 0.5, 0.3838], ["Si", 0.6667, 0.8333, 0.3838], ["Si", 0.5, 1.0, 0.3838], ["Si", 0.6667, 0.3333, 0.3838], ["Si", 0.8333, 0.6667, 0.3838], ["Si", 0.8333, 0.1667, 0.3838], ["C", 0.1667, 0.6667, 0.3698], ["C", 0.3333, 0.0, 0.3698], ["C", 0.1667, 0.1667, 0.3698], ["C", 0.3333, 0.5, 0.3698], ["C", 0.5, 0.8333, 0.3698], ["C", 0.5, 0.3333, 0.3698], ["C", 0.6667, 0.6667, 0.3698], ["C", 0.8333, 0.0, 0.3698], ["C", 0.6667, 0.1667, 0.3698], ["C", 0.8333, 0.5, 0.3698], ["C", 0.0, 0.8333, 0.3698], ["C", 0.0, 0.3333, 0.3698], ["H", 0.1667, 0.6667, 0.3461], ["H", 0.3333, 0.0, 0.3461], ["H", 0.1667, 0.1667, 0.3461], ["H", 0.3333, 0.5, 0.3461], ["H", 0.5, 0.8333, 0.3461], ["H", 0.5, 0.3333, 0.3461], ["H", 0.6667, 0.6667, 0.3461], ["H", 0.8333, 0.0, 0.3461], ["H", 0.6667, 0.1667, 0.3461], ["H", 0.8333, 0.5, 0.3461], ["H", 0.0, 0.8333, 0.3461], ["H", 0.0, 0.3333, 0.3461], ["Si", 0.9897, 0.4958, 0.9987], ["Si", 0.1719, 0.8466, 0.9992], ["Si", 0.9982, 0.9984, 0.0037], ["Si", 0.1602, 0.3214, 0.9969], ["Si", 0.3202, 0.6645, 0.9936], ["Si", 0.3353, 0.1693, 0.0031], ["Si", 0.5017, 0.502, 0.0004], ["Si", 0.6703, 0.842, 0.9988], ["Si", 0.4994, 0.9996, 0.0028], ["Si", 0.6577, 0.325, 0.9983], ["Si", 0.8352, 0.6659, 0.9995], ["Si", 0.8333, 0.1686, 0.0045], ["C", 0.1612, 0.6689, 0.0106], ["C", 0.3353, 0.0033, 0.0158], ["C", 0.1672, 0.1662, 0.0152], ["C", 0.3276, 0.4991, 0.0093], ["C", 0.4938, 0.8268, 0.0116], ["C", 0.5002, 0.3356, 0.0149], ["C", 0.669, 0.6722, 0.0122], ["C", 0.8319, 0.0005, 0.0162], ["C", 0.6644, 0.1672, 0.0154], ["C", 0.8249, 0.4944, 0.0133], ["C", 0.0004, 0.8316, 0.0144], ["C", 0.0034, 0.3371, 0.0135], ["Si", 0.1662, 0.6672, 0.0544], ["Si", 0.3333, 0.0004, 0.0568], ["Si", 0.1671, 0.1675, 0.0565], ["Si", 0.3315, 0.5002, 0.0541], ["Si", 0.498, 0.8305, 0.0549], ["Si", 0.5008, 0.3339, 0.0563], ["Si", 0.6674, 0.6681, 0.0551], ["Si", 0.8325, 0.9994, 0.057], ["Si", 0.6661, 0.1676, 0.0566], ["Si", 0.8313, 0.4984, 0.0554], ["Si", 0.0003, 0.8323, 0.0561], ["Si", 0.0018, 0.3349, 0.0556], ["C", 0.1667, 0.5, 0.0696], ["C", 0.3333, 0.8333, 0.0696], ["C", 0.1667, 1.0, 0.0696], ["C", 0.3333, 0.3333, 0.0696], ["C", 0.5, 0.6667, 0.0696], ["C", 0.5, 0.1667, 0.0696], ["C", 0.6667, 0.5, 0.0696], ["C", 0.8333, 0.8333, 0.0696], ["C", 0.6667, 1.0, 0.0696], ["C", 0.8333, 0.3333, 0.0696], ["C", 0.0, 0.6667, 0.0696], ["C", 0.0, 0.1667, 0.0696], ["Si", 0.1667, 0.5, 0.1115], ["Si", 0.3333, 0.8333, 0.1115], ["Si", 0.1667, 1.0, 0.1115], ["Si", 0.3333, 0.3333, 0.1115], ["Si", 0.5, 0.6667, 0.1115], ["Si", 0.5, 0.1667, 0.1115], ["Si", 0.6667, 0.5, 0.1115], ["Si", 0.8333, 0.8333, 0.1115], ["Si", 0.6667, 1.0, 0.1115], ["Si", 0.8333, 0.3333, 0.1115], ["Si", 0.0, 0.6667, 0.1115], ["Si", 0.0, 0.1667, 0.1115], ["C", 0.1667, 0.6667, 0.1255], ["C", 0.3333, 0.0, 0.1255], ["C", 0.1667, 0.1667, 0.1255], ["C", 0.3333, 0.5, 0.1255], ["C", 0.5, 0.8333, 0.1255], ["C", 0.5, 0.3333, 0.1255], ["C", 0.6667, 0.6667, 0.1255], ["C", 0.8333, 0.0, 0.1255], ["C", 0.6667, 0.1667, 0.1255], ["C", 0.8333, 0.5, 0.1255], ["C", 0.0, 0.8333, 0.1255], ["C", 0.0, 0.3333, 0.1255], ["Si", 0.1667, 0.6667, 0.1673], ["Si", 0.3333, 0.0, 0.1673], ["Si", 0.1667, 0.1667, 0.1673], ["Si", 0.3333, 0.5, 0.1673], ["Si", 0.5, 0.8333, 0.1673], ["Si", 0.5, 0.3333, 0.1673], ["Si", 0.6667, 0.6667, 0.1673], ["Si", 0.8333, 0.0, 0.1673], ["Si", 0.6667, 0.1667, 0.1673], ["Si", 0.8333, 0.5, 0.1673], ["Si", 0.0, 0.8333, 0.1673], ["Si", 0.0, 0.3333, 0.1673], ["C", 1.0, 0.5, 0.1811], ["C", 0.1667, 0.8333, 0.1811], ["C", 0.0, 0.0, 0.1811], ["C", 0.1667, 0.3333, 0.1811], ["C", 0.3333, 0.6667, 0.1811], ["C", 0.3333, 0.1667, 0.1811], ["C", 0.5, 0.5, 0.1811], ["C", 0.6667, 0.8333, 0.1811], ["C", 0.5, 1.0, 0.1811], ["C", 0.6667, 0.3333, 0.1811], ["C", 0.8333, 0.6667, 0.1811], ["C", 0.8333, 0.1667, 0.1811], ["Si", 1.0, 0.5, 0.223], ["Si", 0.1667, 0.8333, 0.223], ["Si", 0.0, 0.0, 0.223], ["Si", 0.1667, 0.3333, 0.223], ["Si", 0.3333, 0.6667, 0.223], ["Si", 0.3333, 0.1667, 0.223], ["Si", 0.5, 0.5, 0.223], ["Si", 0.6667, 0.8333, 0.223], ["Si", 0.5, 1.0, 0.223], ["Si", 0.6667, 0.3333, 0.223], ["Si", 0.8333, 0.6667, 0.223], ["Si", 0.8333, 0.1667, 0.223], ["C", 0.1667, 0.6667, 0.237], ["C", 0.3333, 0.0, 0.237], ["C", 0.1667, 0.1667, 0.237], ["C", 0.3333, 0.5, 0.237], ["C", 0.5, 0.8333, 0.237], ["C", 0.5, 0.3333, 0.237], ["C", 0.6667, 0.6667, 0.237], ["C", 0.8333, 0.0, 0.237], ["C", 0.6667, 0.1667, 0.237], ["C", 0.8333, 0.5, 0.237], ["C", 0.0, 0.8333, 0.237], ["C", 0.0, 0.3333, 0.237], ["H", 0.1667, 0.6667, 0.2606], ["H", 0.3333, 0.0, 0.2606], ["H", 0.1667, 0.1667, 0.2606], ["H", 0.3333, 0.5, 0.2606], ["H", 0.5, 0.8333, 0.2606], ["H", 0.5, 0.3333, 0.2606], ["H", 0.6667, 0.6667, 0.2606], ["H", 0.8333, 0.0, 0.2606], ["H", 0.6667, 0.1667, 0.2606], ["H", 0.8333, 0.5, 0.2606], ["H", 0.0, 0.8333, 0.2606], ["H", 0.0, 0.3333, 0.2606], ["Si", 0.4752, 0.2967, 0.7323], ["N", 0.1567, 0.9733, 0.6908], ["O", 0.0692, 0.6943, 0.9282], ["O", 0.5434, 0.5099, 0.8085], ["Si", 0.4403, 0.8428, 0.6666], ["O", 0.6604, 0.4459, 0.8565], ["O", 0.1546, 0.2663, 0.8072], ["O", 0.8281, 0.1697, 0.969], ["O", 0.5548, 0.0171, 0.872], ["O", 0.9206, 0.5269, 0.8691], ["O", 0.7905, 0.1794, 0.7401], ["Si", 0.1545, 0.8224, 0.6775], ["N", 0.1571, 0.9941, 0.8099], ["N", 0.055, 0.3772, 0.8493], ["Si", 0.397, 0.9629, 0.8867], ["O", 0.961, 0.7255, 0.7478], ["Hf", 0.9921, 0.8809, 0.7753], ["O", 0.2256, 0.3843, 0.6438], ["Si", 0.3918, 0.5333, 0.6515], ["O", 0.3305, 0.8134, 0.9051], ["O", 0.1562, 0.836, 0.6415], ["O", 0.406, 0.2043, 0.7626], ["O", 0.3734, 0.3148, 0.8527], ["Hf", 0.5952, 0.0764, 0.7186], ["O", 0.6359, 0.9337, 0.8014], ["Si", 0.4993, 0.3527, 0.9452], ["O", 0.6433, 0.3582, 0.642], ["O", 0.8682, 0.9414, 0.6905], ["O", 0.3025, 0.9783, 0.8608], ["O", 0.3494, 0.1802, 0.9655], ["Si", 0.5693, 0.582, 0.7088], ["O", 0.1859, 0.3185, 0.8916], ["Si", 0.755, 0.8903, 0.8102], ["O", 0.926, 0.0144, 0.8056], ["O", 0.208, 0.8996, 0.9641], ["Si", 0.0003, 0.5139, 0.6779], ["O", 0.6077, 0.2725, 0.7247], ["O", 0.2312, 0.4427, 0.7482], ["N", 0.4971, 0.0083, 0.7607], ["Si", 0.1824, 0.6853, 0.8141], ["O", 0.6675, 0.8627, 0.8924], ["N", 0.4186, 0.5391, 0.6879], ["O", 0.927, 0.2835, 0.7931], ["Si", 0.7785, 0.0388, 0.9457], ["O", 0.6826, 0.2764, 0.7834], ["O", 0.4556, 0.1303, 0.8136], ["Si", 0.0705, 0.5244, 0.8683], ["N", 0.6783, 0.0807, 0.9227], ["O", 0.0243, 0.0007, 0.7416], ["N", 0.8402, 0.1371, 0.6469], ["Si", 0.0299, 0.0172, 0.7054], ["O", 0.8512, 0.6608, 0.9635], ["Hf", 0.2202, 0.3861, 0.7065], ["O", 0.2865, 0.6615, 0.9563], ["O", 0.7858, 0.693, 0.8833], ["Si", 0.657, 0.7272, 0.8733], ["O", 0.5164, 0.4874, 0.9649], ["Si", 0.5127, 0.1575, 0.7794], ["Si", 0.7842, 0.5389, 0.881], ["Si", 0.8254, 0.2918, 0.7668], ["O", 0.715, 0.8088, 0.8411], ["O", 0.7907, 0.498, 0.9163], ["O", 0.9199, 0.0826, 0.9257], ["O", 0.0298, 0.5176, 0.6423], ["Si", 0.264, 0.0367, 0.9411], ["O", 0.0223, 0.6707, 0.6884], ["Si", 0.0378, 0.2342, 0.8707], ["O", 0.1692, 0.6702, 0.8494], ["O", 0.3574, 0.2516, 0.7041], ["N", 0.1611, 0.0672, 0.9201], ["N", 0.3836, 0.6869, 0.6432], ["Si", 0.5748, 0.129, 0.9419], ["O", 0.9825, 0.9866, 0.6408], ["Si", 0.2598, 0.5868, 0.7648], ["O", 0.4809, 0.9681, 0.6413], ["Si", 0.9116, 0.5802, 0.9418], ["O", 0.7701, 0.7822, 0.7856], ["O", 0.419, 0.0682, 0.9198], ["O", 0.9567, 0.4815, 0.9628], ["O", 0.0945, 0.4609, 0.6949], ["O", 0.9966, 0.9961, 0.9685], ["Si", 0.0937, 0.1048, 0.8208], ["O", 0.0902, 0.1849, 0.6981], ["Hf", 0.5706, 0.6208, 0.7691], ["O", 0.3316, 0.1642, 0.6459], ["Si", 0.307, 0.9896, 0.8238], ["N", 0.5089, 0.464, 0.7385], ["O", 0.8563, 0.1439, 0.875], ["Si", 0.0704, 0.1175, 0.9419], ["N", 0.6198, 0.2945, 0.9587], ["Si", 0.8422, 0.9872, 0.6575], ["O", 0.4474, 0.0788, 0.6892], ["O", 0.0421, 0.6834, 0.7963], ["Si", 0.2113, 0.6753, 0.9245], ["Si", 0.0189, 0.6247, 0.7607], ["O", 0.1469, 0.5408, 0.9008], ["O", 0.1798, 0.6671, 0.749], ["Si", 0.7428, 0.4915, 0.6645], ["Si", 0.3642, 0.384, 0.8856], ["O", 0.5664, 0.9092, 0.6913], ["O", 0.9124, 0.4578, 0.7549], ["N", 0.3309, 0.8506, 0.8084], ["N", 0.4362, 0.71, 0.7708], ["N", 0.4508, 0.3529, 0.9121], ["Si", 0.698, 0.0285, 0.8882], ["O", 0.6946, 0.8816, 0.9628], ["O", 0.6504, 0.7249, 0.7288], ["N", 0.4954, 0.5675, 0.8691], ["O", 0.6968, 0.844, 0.6422], ["N", 0.1813, 0.5378, 0.7993], ["Si", 0.3263, 0.1177, 0.6812], ["Si", 0.5239, 0.461, 0.8425], ["O", 0.827, 0.4212, 0.6812], ["O", 0.667, 0.544, 0.6873], ["O", 0.0608, 0.1098, 0.8552], ["O", 0.2912, 0.8002, 0.6842], ["Si", 0.0773, 0.3653, 0.8116], ["Si", 0.475, 0.8758, 0.7845], ["O", 0.8299, 0.6351, 0.6426], ["O", 0.1413, 0.2759, 0.9613], ["O", 0.5016, 0.005, 0.967]]}, "structure_after_r2scan": {"lattice_angstrom": [[9.228, 5.328, 0.0], [-9.228, 5.328, 0.0], [0.0, 0.0, 45.165]], "sites_fractional": [["Si", 0.0103, 0.4999, 0.6063], ["Si", 0.1677, 0.8324, 0.6066], ["Si", 0.9997, 0.997, 0.6059], ["Si", 0.1735, 0.3348, 0.6068], ["Si", 0.3453, 0.6788, 0.6055], ["Si", 0.3318, 0.1603, 0.6099], ["Si", 0.5029, 0.4993, 0.597], ["Si", 0.6776, 0.8399, 0.6071], ["Si", 0.5047, 0.9997, 0.6062], ["Si", 0.67, 0.3339, 0.6076], ["Si", 0.8398, 0.6591, 0.6085], ["Si", 0.8399, 0.162, 0.6118], ["C", 0.1738, 0.6695, 0.5925], ["C", 0.3356, 0.0002, 0.5935], ["C", 0.1714, 0.1669, 0.5941], ["C", 0.3391, 0.5052, 0.5922], ["C", 0.5103, 0.8375, 0.5916], ["C", 0.4982, 0.3302, 0.5943], ["C", 0.6714, 0.6649, 0.5949], ["C", 0.8374, 0.0004, 0.5912], ["C", 0.6713, 0.1687, 0.5947], ["C", 0.8386, 0.4966, 0.5929], ["C", 0.0, 0.8287, 0.593], ["C", 0.0061, 0.3323, 0.5939], ["Si", 0.168, 0.6679, 0.551], ["Si", 0.3329, 0.0, 0.5516], ["Si", 0.1669, 0.1663, 0.5517], ["Si", 0.3333, 0.5011, 0.5495], ["Si", 0.5022, 0.8349, 0.5507], ["Si", 0.4987, 0.3308, 0.5505], ["Si", 0.6686, 0.6678, 0.5506], ["Si", 0.8334, 0.001, 0.551], ["Si", 0.6688, 0.1673, 0.5524], ["Si", 0.8349, 0.4991, 0.5513], ["Si", 0.9996, 0.8317, 0.5514], ["Si", 0.9995, 0.3314, 0.552], ["C", 0.1667, 0.5, 0.5372], ["C", 0.3333, 0.8333, 0.5372], ["C", 0.1667, 1.0, 0.5372], ["C", 0.3333, 0.3333, 0.5372], ["C", 0.5, 0.6667, 0.5372], ["C", 0.5, 0.1667, 0.5372], ["C", 0.6667, 0.5, 0.5372], ["C", 0.8333, 0.8333, 0.5372], ["C", 0.6667, 1.0, 0.5372], ["C", 0.8333, 0.3333, 0.5372], ["C", 0.0, 0.6667, 0.5372], ["C", 0.0, 0.1667, 0.5372], ["Si", 0.1667, 0.5, 0.4953], ["Si", 0.3333, 0.8333, 0.4953], ["Si", 0.1667, 1.0, 0.4953], ["Si", 0.3333, 0.3333, 0.4953], ["Si", 0.5, 0.6667, 0.4953], ["Si", 0.5, 0.1667, 0.4953], ["Si", 0.6667, 0.5, 0.4953], ["Si", 0.8333, 0.8333, 0.4953], ["Si", 0.6667, 1.0, 0.4953], ["Si", 0.8333, 0.3333, 0.4953], ["Si", 0.0, 0.6667, 0.4953], ["Si", 0.0, 0.1667, 0.4953], ["C", 0.1667, 0.6667, 0.4813], ["C", 0.3333, 0.0, 0.4813], ["C", 0.1667, 0.1667, 0.4813], ["C", 0.3333, 0.5, 0.4813], ["C", 0.5, 0.8333, 0.4813], ["C", 0.5, 0.3333, 0.4813], ["C", 0.6667, 0.6667, 0.4813], ["C", 0.8333, 0.0, 0.4813], ["C", 0.6667, 0.1667, 0.4813], ["C", 0.8333, 0.5, 0.4813], ["C", 0.0, 0.8333, 0.4813], ["C", 0.0, 0.3333, 0.4813], ["Si", 0.1667, 0.6667, 0.4395], ["Si", 0.3333, 0.0, 0.4395], ["Si", 0.1667, 0.1667, 0.4395], ["Si", 0.3333, 0.5, 0.4395], ["Si", 0.5, 0.8333, 0.4395], ["Si", 0.5, 0.3333, 0.4395], ["Si", 0.6667, 0.6667, 0.4395], ["Si", 0.8333, 0.0, 0.4395], ["Si", 0.6667, 0.1667, 0.4395], ["Si", 0.8333, 0.5, 0.4395], ["Si", 0.0, 0.8333, 0.4395], ["Si", 0.0, 0.3333, 0.4395], ["C", 1.0, 0.5, 0.4257], ["C", 0.1667, 0.8333, 0.4257], ["C", 0.0, 0.0, 0.4257], ["C", 0.1667, 0.3333, 0.4257], ["C", 0.3333, 0.6667, 0.4257], ["C", 0.3333, 0.1667, 0.4257], ["C", 0.5, 0.5, 0.4257], ["C", 0.6667, 0.8333, 0.4257], ["C", 0.5, 1.0, 0.4257], ["C", 0.6667, 0.3333, 0.4257], ["C", 0.8333, 0.6667, 0.4257], ["C", 0.8333, 0.1667, 0.4257], ["Si", 1.0, 0.5, 0.3838], ["Si", 0.1667, 0.8333, 0.3838], ["Si", 0.0, 0.0, 0.3838], ["Si", 0.1667, 0.3333, 0.3838], ["Si", 0.3333, 0.6667, 0.3838], ["Si", 0.3333, 0.1667, 0.3838], ["Si", 0.5, 0.5, 0.3838], ["Si", 0.6667, 0.8333, 0.3838], ["Si", 0.5, 1.0, 0.3838], ["Si", 0.6667, 0.3333, 0.3838], ["Si", 0.8333, 0.6667, 0.3838], ["Si", 0.8333, 0.1667, 0.3838], ["C", 0.1667, 0.6667, 0.3698], ["C", 0.3333, 0.0, 0.3698], ["C", 0.1667, 0.1667, 0.3698], ["C", 0.3333, 0.5, 0.3698], ["C", 0.5, 0.8333, 0.3698], ["C", 0.5, 0.3333, 0.3698], ["C", 0.6667, 0.6667, 0.3698], ["C", 0.8333, 0.0, 0.3698], ["C", 0.6667, 0.1667, 0.3698], ["C", 0.8333, 0.5, 0.3698], ["C", 0.0, 0.8333, 0.3698], ["C", 0.0, 0.3333, 0.3698], ["H", 0.1667, 0.6667, 0.3461], ["H", 0.3333, 0.0, 0.3461], ["H", 0.1667, 0.1667, 0.3461], ["H", 0.3333, 0.5, 0.3461], ["H", 0.5, 0.8333, 0.3461], ["H", 0.5, 0.3333, 0.3461], ["H", 0.6667, 0.6667, 0.3461], ["H", 0.8333, 0.0, 0.3461], ["H", 0.6667, 0.1667, 0.3461], ["H", 0.8333, 0.5, 0.3461], ["H", 0.0, 0.8333, 0.3461], ["H", 0.0, 0.3333, 0.3461], ["Si", 0.9883, 0.4945, 0.9988], ["Si", 0.1705, 0.845, 0.9992], ["Si", 0.9962, 0.9967, 0.0035], ["Si", 0.1583, 0.3191, 0.9966], ["Si", 0.3188, 0.6626, 0.9938], ["Si", 0.333, 0.1673, 0.0028], ["Si", 0.4999, 0.4997, 0.0], ["Si", 0.6689, 0.8406, 0.9988], ["Si", 0.4978, 0.998, 0.0025], ["Si", 0.6561, 0.3232, 0.9983], ["Si", 0.834, 0.6648, 0.9996], ["Si", 0.8316, 0.1669, 0.0041], ["C", 0.1601, 0.6676, 0.0107], ["C", 0.3343, 0.0022, 0.0157], ["C", 0.1655, 0.1644, 0.0152], ["C", 0.3265, 0.4973, 0.0092], ["C", 0.4925, 0.8256, 0.0118], ["C", 0.4983, 0.3338, 0.0149], ["C", 0.6672, 0.6703, 0.0121], ["C", 0.8308, 0.9996, 0.0163], ["C", 0.6633, 0.1656, 0.0154], ["C", 0.8239, 0.4935, 0.0135], ["C", 0.999, 0.8306, 0.0145], ["C", 0.0017, 0.3354, 0.0134], ["Si", 0.1657, 0.667, 0.0543], ["Si", 0.3332, 0.0002, 0.0566], ["Si", 0.1668, 0.1671, 0.0563], ["Si", 0.3312, 0.4997, 0.0539], ["Si", 0.4978, 0.8302, 0.0547], ["Si", 0.5004, 0.3335, 0.0561], ["Si", 0.6671, 0.6679, 0.0549], ["Si", 0.8323, 0.9992, 0.0568], ["Si", 0.6659, 0.1674, 0.0564], ["Si", 0.8308, 0.498, 0.0553], ["Si", 0.0001, 0.8321, 0.0559], ["Si", 0.0016, 0.3346, 0.0554], ["C", 0.1667, 0.5, 0.0696], ["C", 0.3333, 0.8333, 0.0696], ["C", 0.1667, 1.0, 0.0696], ["C", 0.3333, 0.3333, 0.0696], ["C", 0.5, 0.6667, 0.0696], ["C", 0.5, 0.1667, 0.0696], ["C", 0.6667, 0.5, 0.0696], ["C", 0.8333, 0.8333, 0.0696], ["C", 0.6667, 1.0, 0.0696], ["C", 0.8333, 0.3333, 0.0696], ["C", 0.0, 0.6667, 0.0696], ["C", 0.0, 0.1667, 0.0696], ["Si", 0.1667, 0.5, 0.1115], ["Si", 0.3333, 0.8333, 0.1115], ["Si", 0.1667, 1.0, 0.1115], ["Si", 0.3333, 0.3333, 0.1115], ["Si", 0.5, 0.6667, 0.1115], ["Si", 0.5, 0.1667, 0.1115], ["Si", 0.6667, 0.5, 0.1115], ["Si", 0.8333, 0.8333, 0.1115], ["Si", 0.6667, 1.0, 0.1115], ["Si", 0.8333, 0.3333, 0.1115], ["Si", 0.0, 0.6667, 0.1115], ["Si", 0.0, 0.1667, 0.1115], ["C", 0.1667, 0.6667, 0.1255], ["C", 0.3333, 0.0, 0.1255], ["C", 0.1667, 0.1667, 0.1255], ["C", 0.3333, 0.5, 0.1255], ["C", 0.5, 0.8333, 0.1255], ["C", 0.5, 0.3333, 0.1255], ["C", 0.6667, 0.6667, 0.1255], ["C", 0.8333, 0.0, 0.1255], ["C", 0.6667, 0.1667, 0.1255], ["C", 0.8333, 0.5, 0.1255], ["C", 0.0, 0.8333, 0.1255], ["C", 0.0, 0.3333, 0.1255], ["Si", 0.1667, 0.6667, 0.1673], ["Si", 0.3333, 0.0, 0.1673], ["Si", 0.1667, 0.1667, 0.1673], ["Si", 0.3333, 0.5, 0.1673], ["Si", 0.5, 0.8333, 0.1673], ["Si", 0.5, 0.3333, 0.1673], ["Si", 0.6667, 0.6667, 0.1673], ["Si", 0.8333, 0.0, 0.1673], ["Si", 0.6667, 0.1667, 0.1673], ["Si", 0.8333, 0.5, 0.1673], ["Si", 0.0, 0.8333, 0.1673], ["Si", 0.0, 0.3333, 0.1673], ["C", 1.0, 0.5, 0.1811], ["C", 0.1667, 0.8333, 0.1811], ["C", 0.0, 0.0, 0.1811], ["C", 0.1667, 0.3333, 0.1811], ["C", 0.3333, 0.6667, 0.1811], ["C", 0.3333, 0.1667, 0.1811], ["C", 0.5, 0.5, 0.1811], ["C", 0.6667, 0.8333, 0.1811], ["C", 0.5, 1.0, 0.1811], ["C", 0.6667, 0.3333, 0.1811], ["C", 0.8333, 0.6667, 0.1811], ["C", 0.8333, 0.1667, 0.1811], ["Si", 1.0, 0.5, 0.223], ["Si", 0.1667, 0.8333, 0.223], ["Si", 0.0, 0.0, 0.223], ["Si", 0.1667, 0.3333, 0.223], ["Si", 0.3333, 0.6667, 0.223], ["Si", 0.3333, 0.1667, 0.223], ["Si", 0.5, 0.5, 0.223], ["Si", 0.6667, 0.8333, 0.223], ["Si", 0.5, 1.0, 0.223], ["Si", 0.6667, 0.3333, 0.223], ["Si", 0.8333, 0.6667, 0.223], ["Si", 0.8333, 0.1667, 0.223], ["C", 0.1667, 0.6667, 0.237], ["C", 0.3333, 0.0, 0.237], ["C", 0.1667, 0.1667, 0.237], ["C", 0.3333, 0.5, 0.237], ["C", 0.5, 0.8333, 0.237], ["C", 0.5, 0.3333, 0.237], ["C", 0.6667, 0.6667, 0.237], ["C", 0.8333, 0.0, 0.237], ["C", 0.6667, 0.1667, 0.237], ["C", 0.8333, 0.5, 0.237], ["C", 0.0, 0.8333, 0.237], ["C", 0.0, 0.3333, 0.237], ["H", 0.1667, 0.6667, 0.2606], ["H", 0.3333, 0.0, 0.2606], ["H", 0.1667, 0.1667, 0.2606], ["H", 0.3333, 0.5, 0.2606], ["H", 0.5, 0.8333, 0.2606], ["H", 0.5, 0.3333, 0.2606], ["H", 0.6667, 0.6667, 0.2606], ["H", 0.8333, 0.0, 0.2606], ["H", 0.6667, 0.1667, 0.2606], ["H", 0.8333, 0.5, 0.2606], ["H", 0.0, 0.8333, 0.2606], ["H", 0.0, 0.3333, 0.2606], ["Si", 0.4777, 0.2889, 0.7331], ["N", 0.1556, 0.9647, 0.6913], ["O", 0.0665, 0.6897, 0.9282], ["O", 0.5355, 0.5006, 0.8078], ["Si", 0.4465, 0.855, 0.6676], ["O", 0.6562, 0.4408, 0.856], ["O", 0.1501, 0.2591, 0.8078], ["O", 0.8253, 0.166, 0.9687], ["O", 0.5504, 0.0108, 0.872], ["O", 0.9117, 0.5125, 0.8704], ["O", 0.792, 0.1708, 0.7414], ["Si", 0.1533, 0.8128, 0.6781], ["N", 0.1554, 0.988, 0.8103], ["N", 0.0539, 0.3715, 0.8504], ["Si", 0.3933, 0.9574, 0.887], ["O", 0.9517, 0.7123, 0.7475], ["Hf", 0.9876, 0.8651, 0.7769], ["O", 0.2325, 0.3783, 0.6417], ["Si", 0.3308, 0.5305, 0.6588], ["O", 0.3279, 0.8081, 0.9054], ["O", 0.1578, 0.828, 0.642], ["O", 0.4096, 0.2002, 0.7635], ["O", 0.3688, 0.3074, 0.8528], ["Hf", 0.601, 0.0737, 0.7198], ["O", 0.6319, 0.923, 0.8017], ["Si", 0.4984, 0.3498, 0.9449], ["O", 0.6517, 0.3535, 0.6429], ["O", 0.8731, 0.9458, 0.6908], ["O", 0.2982, 0.9721, 0.8612], ["O", 0.3466, 0.1777, 0.9652], ["Si", 0.5766, 0.5714, 0.7083], ["O", 0.1826, 0.3101, 0.8924], ["Si", 0.7513, 0.8796, 0.8104], ["O", 0.9223, 0.0021, 0.8058], ["O", 0.2066, 0.8965, 0.9641], ["Si", 0.019, 0.5024, 0.6775], ["O", 0.6127, 0.2706, 0.7253], ["O", 0.2155, 0.4288, 0.7512], ["N", 0.4966, 0.0014, 0.7612], ["Si", 0.176, 0.6807, 0.8151], ["O", 0.663, 0.8559, 0.8925], ["N", 0.43, 0.5285, 0.6858], ["O", 0.9227, 0.274, 0.7947], ["Si", 0.7762, 0.0352, 0.9455], ["O", 0.6823, 0.2698, 0.7839], ["O", 0.4557, 0.123, 0.8145], ["Si", 0.065, 0.5171, 0.8691], ["N", 0.6742, 0.0748, 0.9225], ["O", 0.0217, 0.9855, 0.7426], ["N", 0.8477, 0.1419, 0.6474], ["Si", 0.0308, 0.0109, 0.7069], ["O", 0.8509, 0.6589, 0.9637], ["Hf", 0.2513, 0.3694, 0.7134], ["O", 0.2834, 0.6569, 0.9565], ["O", 0.7787, 0.6838, 0.8841], ["Si", 0.6515, 0.7191, 0.8735], ["O", 0.5149, 0.4838, 0.9647], ["Si", 0.513, 0.1497, 0.7806], ["Si", 0.7772, 0.5298, 0.8815], ["Si", 0.826, 0.284, 0.7681], ["O", 0.7119, 0.7992, 0.8413], ["O", 0.7856, 0.4922, 0.917], ["O", 0.9175, 0.0797, 0.9256], ["O", 0.0383, 0.5119, 0.6416], ["Si", 0.2597, 0.0331, 0.9409], ["O", 0.0308, 0.6553, 0.689], ["Si", 0.0346, 0.2269, 0.8713], ["O", 0.1573, 0.665, 0.8502], ["O", 0.3588, 0.239, 0.7047], ["N", 0.1549, 0.0587, 0.92], ["N", 0.3795, 0.6892, 0.6436], ["Si", 0.5715, 0.1243, 0.9417], ["O", 0.9863, 0.9859, 0.6412], ["Si", 0.2526, 0.5794, 0.7663], ["O", 0.4883, 0.9722, 0.6412], ["Si", 0.9091, 0.5769, 0.9419], ["O", 0.7633, 0.7694, 0.7858], ["O", 0.4154, 0.0629, 0.9197], ["O", 0.9533, 0.4782, 0.9631], ["O", 0.1428, 0.4684, 0.6897], ["O", 0.9925, 0.9924, 0.9684], ["Si", 0.0903, 0.0972, 0.8212], ["O", 0.0967, 0.1831, 0.7026], ["Hf", 0.5635, 0.6122, 0.7695], ["O", 0.3316, 0.1584, 0.6462], ["Si", 0.3047, 0.9837, 0.8244], ["N", 0.4836, 0.449, 0.7371], ["O", 0.8522, 0.1375, 0.8751], ["Si", 0.0677, 0.1122, 0.9415], ["N", 0.6158, 0.2891, 0.9588], ["Si", 0.8485, 0.9939, 0.6577], ["O", 0.4514, 0.0731, 0.6893], ["O", 0.0387, 0.6821, 0.796], ["Si", 0.2086, 0.6699, 0.9247], ["Si", 0.0147, 0.617, 0.7606], ["O", 0.1442, 0.5347, 0.9013], ["O", 0.1765, 0.6605, 0.7493], ["Si", 0.7568, 0.4812, 0.666], ["Si", 0.3611, 0.3763, 0.8858], ["O", 0.5709, 0.9063, 0.6921], ["O", 0.9137, 0.4485, 0.7556], ["N", 0.3277, 0.8431, 0.809], ["N", 0.4314, 0.7008, 0.7709], ["N", 0.4499, 0.3472, 0.9119], ["Si", 0.6938, 0.0218, 0.8881], ["O", 0.6924, 0.8791, 0.963], ["O", 0.6569, 0.7102, 0.7292], ["N", 0.4896, 0.5603, 0.8688], ["O", 0.7012, 0.8451, 0.6428], ["N", 0.1752, 0.5333, 0.8006], ["Si", 0.3267, 0.1066, 0.6812], ["Si", 0.518, 0.454, 0.8424], ["O", 0.8442, 0.4083, 0.6814], ["O", 0.6778, 0.5253, 0.6903], ["O", 0.0551, 0.102, 0.8554], ["O", 0.2961, 0.801, 0.685], ["Si", 0.0743, 0.3592, 0.8128], ["Si", 0.471, 0.867, 0.7854], ["O", 0.8357, 0.6277, 0.6442], ["O", 0.1381, 0.2713, 0.9613], ["O", 0.4996, 0.001, 0.9668]]}, "definitions": "The barrier for holes is the channel's valence edge less the insulator's, and that for electrons is the insulator's conduction edge less the channel's. By our own rule, the glass's valence edge passes over one filled level for every 20 anions, which in oxides usually puts it 0.2 to 0.7 eV under the highest, and with nitrogen can put it further. Its conduction edge passes over up to as many empty levels that are spread over fewer than ten atoms.", "run_times": ["r²SCAN and HSE06 on the channel's crystal (8 atoms): 8 s on 16 vCPUs (Intel Xeon).", "melt, quench and vibrations of the glass with PET-MAD, 6 runs (113 atoms): 2,670 to 3,103 s each on 4 vCPUs (AMD EPYC).", "r²SCAN relaxation of the glass in the DFT code, 6 runs (113 atoms): 217 to 506 s each on 16 vCPUs (Intel Xeon).", "levels of the glass in the DFT code, once with HSE06 and twice with dielectric-dependent PBE0, 6 runs (113 atoms): 261 to 676 s each on 16 vCPUs (Intel Xeon).", "melt and quench of the insulator on the channel with PET-MAD, 10 runs (289 atoms): 1,515 to 3,102 s each on 16 vCPUs (AMD EPYC).", "r²SCAN relaxation of the stack in the DFT code, 10 runs (385 atoms): 220 to 1,001 s each on 16 vCPUs (Intel Xeon)."]}